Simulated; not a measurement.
{"subject": "Diffusion of one Ir adatom on two layers of pseudomorphic Cu on Ir(111)", "series": ["Adatoms on two layers of pseudomorphic Cu on Ir(111), in which the adatom changes", "Ir adatoms on Ir(111), with a pseudomorphic cap beneath them, in which the cap changes"], "substrate": "The cell has Cu₃₂Ir₄₈ and one adatom, in 10.84 × 10.84 Å at 60°, and is 24.4 Å high. It was cut from the fcc crystal (a = 3.834 Å in r²SCAN+rVV10), with close-packed rows along x, and its lowest 32 atoms are held. The added element's arrangement is a chosen model, begun on the sites that continue the metal's own stacking, and wasn't compared with others, such as mixed, clustered or misfitted ones. The clean slab was relaxed in each semilocal method, also from one random shake, which found nothing lower by over 0.02 eV. No other reconstruction was tried, whatever the real face does.", "method": {"r²SCAN+rVV10": "Plane-wave PAW in the DFT code, with a cutoff of 570 eV (the middle of a smooth one), 3 × 3 k-points centred on Γ, Gaussian smearing of 0.15 eV extrapolated to zero, and a dipole correction. Spin is collinear, with a free moment. Each site and saddle is converged to 0.03 eV/Å on DFT's own forces, and each saddle's DFT curvature along its path is negative or nearly zero, unless a doubt says otherwise. Forces had an SCF tolerance of 1e-6 eV an atom, which is looser than the default. Each energy had the default, and the program's search for lower electronic states.", "PBEsol": "Converged in the same way at its own lattice constant (-0.1%), with a cutoff of 420 eV. Its points began at r²SCAN+rVV10's, and it had no search of its own for other sites or paths.", "RPBE": "Converged in the same way at its own lattice constant (+1.4%), with a cutoff of 420 eV. Its points began at r²SCAN+rVV10's, and it had no search of its own for other sites or paths.", "search": "The learned potential PET-MAD-S v1.6.0 and then PET-OMAD-S v1.0.0, corrected to this case's 19 r²SCAN+rVV10 points, proposed the structures. From 6 unlike places it found 1 site and traced 1 path between sites, and 1 exchange with one surface atom, of which DFT followed the lowest if it came within about 0.6 eV of the hops. Every energy here is DFT's, but which sites a saddle joins, and the stability of each point in other directions, rest on that corrected potential.", "left_out": "The energies have no zero-point or thermal part, and no spin–orbit coupling. The cell is neutral, and the surface has no defects but those named."}, "known_errors": ["No measurement on a strained, capped, alloyed or partly covered metal was compared. Against 87 measured barriers on flat faces, mostly of metals, r²SCAN+rVV10's median error is 26% (0.08 eV), more often too high than too low, which misses our mark of 20%. Between cases that share an adatom or a substrate and differ by over 0.1 eV, it has the right order in 169 of 186 pairs, with a mean error of 47% of the mean difference. The measurements have errors too, and those of different laboratories sometimes differ severalfold. On the 67 that all three have, the median errors are 25% in r²SCAN+rVV10, 26% in PBEsol and 19% in RPBE.", "Against 26 measured adsorption energies of metal atoms, nearly all on metals, r²SCAN+rVV10's median error is 26% (0.53 eV; always guessing the measured median gives 15%), and it binds too strongly in 21. That misses our mark of 10%.", "A harder search from other starts, begun on another potential, was made for 24 random cases of this sort. It changed none of 31 barriers by over 0.03 eV, and 2 more had a value in only one of the searches. Rearranged structures are only met by chance, and it met one over 0.1 eV below the usual search's lowest in 1 of those cases. In one its lowest site was 1.6 eV (20%) higher.", "In 15 random cases on flat metals, two more layers with a finer k-mesh and more vacuum changed barriers by a mean of 0.01 eV (2% of their mean size) and at most 0.03 eV, and adsorption energies by a mean of 0.04 eV (1% or less of their mean size) and at most 0.14 eV. In 1 case the larger cell gave no barrier. In one more the two cells' lowest sites were unlike structures, 2.8 eV apart.", "In 11 random cases on flat metals, a wider cell changed barriers by a mean of 0.01 eV (3% of their mean size) and at most 0.07 eV, and adsorption energies by a mean of 0.04 eV (1% of their mean size) and at most 0.11 eV. In one more the two cells' lowest sites were unlike structures, 1.1 eV apart."], "meanings": "An adsorption energy is from the clean slab and the free atom, and is negative where the atom binds. A barrier for hopping is the highest saddle on the lowest route that was found from the adatom's lowest site to a copy of it, less that site's energy. A structure counts as rearranged, and not as a site, if an atom of the slab has left its place, or if the adatom lies over 2 Å below where it would touch the slab from above (by covalent radii). In an exchange the adatom takes a surface atom's place, and that atom becomes the adatom. Its barrier also counts from the lowest site.", "doubts": ["Some of these results are doubtful; see the notes after them."], "energies_eV": {"barrier for hopping, in the easiest direction": {"r²SCAN+rVV10": 0.477, "PBEsol": 0.503, "RPBE": 0.141}, "barrier for exchange with a surface atom": {"r²SCAN+rVV10": 0.032, "PBEsol": 0.035, "RPBE": 0.107}, "adsorption energy": {"r²SCAN+rVV10": -5.034, "PBEsol": -5.749, "RPBE": -3.948}, "energy after an exchange, from the adatom's lowest site": {"r²SCAN+rVV10": -1.25}, "adsorption energy in the rearranged structure": {"r²SCAN+rVV10": -6.278}}, "agreement_between_methods": ["The barrier for hopping spans 0.362 eV among these 3 methods, or 97% of their mean size.", "The adsorption energy spans 1.801 eV among these 3 methods, or 37% of their mean size.", "Of the easiest hop and exchange, exchange is lower in r²SCAN+rVV10, PBEsol and RPBE.", "They agree on the sign of each energy that more than one of them gives."], "rates_per_second": {"about": "At 25, 100, 250 and 400 °C, for crossing one copy of that saddle from the site that its barrier counts from, by transition-state theory with no tunnelling or recrossing. The prefactors haven't been checked against measurements, and an error of 0.1 eV in a barrier changes a rate 49-fold at 25 °C and 5.6-fold at 400 °C.", "hopping, in the easiest direction": {"prefactor": "6.2e12, 7.8e12, 1.1e13, 1.4e13 (assumed to be kT/h, so these rates may be tenfold off or more)", "note": "The barrier is under 3 kT from 400 °C in RPBE. The motion is then no longer by separate hops, and the rate is only a scale.", "r²SCAN+rVV10": "5.4e4, 2.8e6, 2.8e8, 3.8e9", "PBEsol": "2.0e4, 1.3e6, 1.6e8, 2.4e9", "RPBE": "2.6e10, 9.7e10, 4.8e11, 1.2e12", "fastest_over_slowest": "1.3e6, 7.7e4, 3.1e3, 5.1e2"}, "exchange with a surface atom": {"prefactor": "6.2e12, 7.8e12, 1.1e13, 1.4e13 (assumed to be kT/h, so these rates may be tenfold off or more)", "note": "The barrier is under 3 kT from 25 °C in r²SCAN+rVV10 and PBEsol, and from 250 °C in RPBE. The motion is then no longer by separate hops, and the rate is only a scale.", "r²SCAN+rVV10": "1.8e12, 2.9e12, 5.4e12, 8.1e12", "PBEsol": "1.6e12, 2.6e12, 5.0e12, 7.7e12", "RPBE": "9.7e10, 2.8e11, 1.0e12, 2.2e12", "fastest_over_slowest": "19, 10, 5.3, 3.6"}}, "routes_in_r²SCAN+rVV10": {"barrier for hopping, in the easiest direction": "Routes of this height span the whole plane. On the corrected potential one of them has 1 move, of 2.7 Å, and advances by (1.4, 2.4) Å.", "barrier for exchange with a surface atom": "On the corrected potential the Cu atom that is pushed out ends 2.7 Å from where the adatom was."}, "sites_and_saddles_in_r²SCAN+rVV10": {"lowest site": {"place": "an hcp hollow (above an atom of the second layer)", "nearest_neighbours_A": "3 Cu at 2.32, 1 Cu at 2.48", "height_over_the_clean_slab's_outermost_atom_A": 0.72, "most_displaced_atom_of_the_slab": "Cu, by 0.65 Å", "adatom's_Bader_charge_e": -0.55, "adatom's_Hirshfeld_moment_muB": 0.0, "change_in_the_work_function_eV": 0.17, "atoms_around_the_adatom_A": "Ir 0.00 0.00 0.00; Cu 0.00 -2.21 -0.70; Cu -1.91 1.11 -0.70; Cu 1.91 1.11 -0.70; Cu 0.00 0.00 -2.48; Cu -2.51 -1.44 -0.65; Cu 2.52 -1.45 -0.65; Cu 0.00 2.91 -0.66; Cu -1.39 -2.38 -2.64; Cu -2.76 -0.01 -2.64; Cu 1.40 -2.38 -2.64; Cu -1.36 2.40 -2.64; Cu 2.76 -0.01 -2.64; Cu 1.37 2.40 -2.64"}, "saddle of the hop": {"energy_over_the_lowest_site_eV": 0.477, "place": "an fcc hollow (above no atom of the second layer)", "nearest_neighbours_A": "1 Cu at 2.35, 2 Cu at 2.36", "height_over_the_clean_slab's_outermost_atom_A": 1.52, "most_displaced_atom_of_the_slab": "Cu, by 0.26 Å", "adatom's_Bader_charge_e": -0.46, "adatom's_Hirshfeld_moment_muB": 1.02, "cell's_moment_muB": 1.14, "change_in_the_work_function_eV": 0.04, "adatom's_rough_share_of_the_motion_along_the_path": 0.33, "atoms_around_the_adatom_A": "Ir 0.00 0.00 0.00; Cu 1.56 -0.90 -1.51; Cu -0.03 1.82 -1.50; Cu -1.59 -0.89 -1.50; Cu 2.62 1.53 -1.47; Cu -0.02 -3.04 -1.47; Cu -2.68 1.54 -1.48; Cu 1.31 0.78 -3.41; Cu -0.02 -1.53 -3.41; Cu -1.36 0.78 -3.41"}, "saddle of the exchange": {"energy_over_the_lowest_site_eV": 0.032, "nearest_neighbours_A": "1 Cu at 2.28, 2 Cu at 2.34, 1 Cu at 2.41", "height_over_the_clean_slab's_outermost_atom_A": 0.48, "most_displaced_atom_of_the_slab": "Cu, by 1.10 Å, with its neighbours 2 Cu at 2.24, 1 Ir at 2.28, 2 Cu at 2.43 Å", "adatom's_Bader_charge_e": -0.56, "adatom's_Hirshfeld_moment_muB": 0.0, "change_in_the_work_function_eV": 0.22, "adatom's_rough_share_of_the_motion_along_the_path": 0.36, "atoms_around_the_adatom_A": "Ir 0.00 0.00 0.00; Cu 0.00 -2.25 -0.39; Cu 1.80 1.43 -0.44; Cu -1.80 1.43 -0.43; Cu 0.00 0.50 -2.36; Cu -2.51 -1.09 -0.40; Cu 2.51 -1.09 -0.40; Cu 1.37 -1.96 -2.38; Cu -1.37 -1.96 -2.38; Cu 0.00 3.47 -0.46; Cu 2.76 0.39 -2.39; Cu -2.76 0.39 -2.39; Cu 1.36 2.77 -2.40; Cu -1.36 2.77 -2.40; Cu 1.73 -3.67 -0.44; Cu -1.74 -3.67 -0.44"}, "end of the exchange": {"energy_over_the_lowest_site_eV": -1.25, "nearest_neighbours_A": "1 Cu at 2.40, 2 Cu at 2.52, 1 Cu at 2.53, 2 Cu at 2.63, 2 Cu at 2.65, 2 Cu at 2.75", "height_over_the_clean_slab's_outermost_atom_A": 0.03, "most_displaced_atom_of_the_slab": "Cu, by 2.40 Å, with its neighbours 1 Ir at 2.40, 2 Cu at 2.40 Å", "place": "in the place of the atom that it pushed out", "adatom's_Bader_charge_e": -0.66, "adatom's_Hirshfeld_moment_muB": 0.0, "change_in_the_work_function_eV": -0.11, "atoms_around_the_adatom_A": "Ir 0.00 0.00 0.00; Cu -1.36 -0.79 1.81; Cu -0.03 1.58 -1.96; Cu 1.35 -0.81 -1.96; Cu -1.39 -0.81 -1.95; Cu 1.30 2.28 0.00; Cu 2.63 -0.02 0.00; Cu -1.36 2.28 0.02; Cu 1.29 -2.31 0.02; Cu -2.75 0.00 0.02; Cu -1.38 -2.38 0.02; Cu 2.68 1.54 -1.92; Cu -2.74 1.55 -1.92; Cu -0.03 -3.15 -1.92"}, "rearranged structure": {"energy_over_the_lowest_site_eV": -1.244, "nearest_neighbours_A": "1 Cu at 2.40, 3 Cu at 2.52, 2 Cu at 2.63, 2 Cu at 2.64, 2 Cu at 2.75", "height_over_the_clean_slab's_outermost_atom_A": 0.03, "most_displaced_atom_of_the_slab": "Cu, by 2.49 Å, with its neighbours 1 Cu at 2.40, 1 Cu at 2.47, 2 Cu at 2.51, 1 Cu at 2.65, 1 Cu at 2.69, 1 Cu at 2.70, 1 Cu at 2.72, 1 Ir at 2.75, 1 Cu at 2.76 Å", "adatom's_Bader_charge_e": -0.66, "adatom's_Hirshfeld_moment_muB": 0.0, "change_in_the_work_function_eV": -0.11, "atoms_around_the_adatom_A": "Ir 0.00 0.00 0.00; Cu -1.37 0.78 1.81; Cu 1.37 -0.79 -1.96; Cu -1.40 -0.76 -1.96; Cu -0.04 1.59 -1.96; Cu 1.31 -2.28 0.00; Cu 2.63 0.01 0.00; Cu -1.36 -2.27 0.02; Cu 1.29 2.31 0.02; Cu -1.37 2.38 0.01; Cu -2.75 -0.01 0.01; Cu -0.03 -3.11 -1.92; Cu 2.68 1.58 -1.92; Cu -2.74 1.58 -1.93"}}, "clean_surface": {"work_function_eV": {"r²SCAN+rVV10": 4.56, "PBEsol": 4.6, "RPBE": 4.32}, "top_layer's_d_band_centre_from_the_Fermi_level_eV": {"r²SCAN+rVV10": {"Cu": -2.38}}}, "free_atom": {"moment_muB": {"r²SCAN+rVV10": 3.0, "PBEsol": 3.0, "RPBE": 3.0}}, "notes_on_the_results": {"doubts": ["The search met a structure in which the atom has gone beneath the surface, or displaced or reacted with its atoms, and which is 1.24 eV lower in r²SCAN+rVV10. So any barriers are those of a metastable adatom, and the barrier to that structure, which wasn't calculated, may be lower.", "At the lowest site the atom lies at least partly within the top layer, so it is no ordinary adatom, and a hop's barrier includes its climb out.", "For the lowest site, saddle of the exchange, end of the exchange and rearranged structure, the program warned in r²SCAN+rVV10 that it couldn't confirm the electronic state as the lowest."]}, "run_times": ["r²SCAN+rVV10 relaxation of a bulk metal in the DFT code (1 atoms): 12 s on 8 vCPUs (AMD EPYC).", "r²SCAN+rVV10 relaxation of a clean slab (80 atoms): 1,853 s on 16 vCPUs (AMD EPYC).", "search for sites and paths on the learned potential PET-MAD-S v1.6.0 (81 atoms): 551 s on 8 vCPUs (AMD EPYC).", "r²SCAN+rVV10 single points that steer the search in the DFT code, 4 runs (81 atoms): 284 to 584 s each on 16 vCPUs (AMD EPYC, Intel Xeon).", "search for sites and paths on the learned potential PET-OMAD-S v1.0.0, corrected to the DFT points so far, 3 runs (81 atoms): 131 to 276 s each on 8 vCPUs (AMD EPYC).", "r²SCAN+rVV10 points that settle a minimum, and its search for lower states, in the DFT code, 4 runs (81 atoms): 722 to 3,915 s each on 16 vCPUs (AMD EPYC, Intel Xeon).", "r²SCAN+rVV10 points that settle a saddle, and its search for lower states, in the DFT code, 2 runs (81 atoms): 1,869 to 4,345 s each on 16 vCPUs (Intel Xeon).", "r²SCAN+rVV10 single point of a clean slab, with the search for lower states, in the DFT code (80 atoms): 2,869 s on 16 vCPUs (Intel Xeon).", "r²SCAN+rVV10 states of a free atom in the DFT code (1 atoms): 242 s on 8 vCPUs (AMD EPYC).", "PBEsol relaxation of a bulk metal in the DFT code (1 atoms): 8 s on 8 vCPUs (AMD EPYC).", "PBEsol relaxation of a clean slab, 2 runs (80 atoms): 22 to 283 s each on 16 vCPUs (AMD EPYC).", "PBEsol single point of a clean slab, with the search for lower states, in the DFT code (80 atoms): 527 s on 16 vCPUs (AMD EPYC).", "PBEsol states of a free atom in the DFT code (1 atoms): 30 s on 8 vCPUs (AMD EPYC).", "PBEsol points that settle a minimum, and its search for lower states, in the DFT code (81 atoms): 574 s on 16 vCPUs (Intel Xeon).", "PBEsol points that settle a saddle, and its search for lower states, in the DFT code, 2 runs (81 atoms): 356 to 1,137 s each on 16 vCPUs (AMD EPYC, Intel Xeon).", "RPBE relaxation of a bulk metal in the DFT code (1 atoms): 9 s on 8 vCPUs (AMD EPYC).", "RPBE relaxation of a clean slab, 2 runs (80 atoms): 37 to 296 s each on 16 vCPUs (AMD EPYC).", "RPBE single point of a clean slab, with the search for lower states, in the DFT code (80 atoms): 621 s on 16 vCPUs (Intel Xeon).", "RPBE states of a free atom in the DFT code (1 atoms): 49 s on 8 vCPUs (AMD EPYC).", "RPBE points that settle a minimum, and its search for lower states, in the DFT code (81 atoms): 417 s on 16 vCPUs (AMD EPYC).", "RPBE points that settle a saddle, and its search for lower states, in the DFT code, 2 runs (81 atoms): 923 to 1,284 s each on 16 vCPUs (Intel Xeon)."]}